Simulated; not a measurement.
{"formula": "Ti2MnPd9", "space_group": "P4/mmm", "property": "magnetic ground state among collinear orders", "method": {"name": "r²SCAN", "program": "dft", "known_error": "On metals of V to Ni other than oxides and halides in our tests, it told rightly whether a magnet has a net moment or is an antiferromagnet in 82 of 96, made strong magnets' net moments 14% too large on average, and gave moments to 13 of 22 that have no magnetic order. Its competing phases and elements may have used any of our builds. Put on one zero, their energies agreed within 0.13 meV per atom in nine of ten, but about one magnetic run in fifty ended in another state."}, "notes": ["The moments are spins alone, and a site's is that within a sphere whose radius is about 0.4 of its atom's shortest bond.", "A label such as Pd1 counts that element's sites, in the structure's order.", "Moments that are too large can reverse the polarisation's sign, as they do in iron.", "In our tests r²SCAN made most magnetic metals' net moments too large, a few by over half. A weak moment can be several times too large, and even a large one may not be real."], "caution": "Some of these results are doubtful; see the notes after them.", "structure": {"cell": {"a": 3.896, "c": 11.707}, "sites": [["Ti", "2g", 0, 0, 0.3291], ["Mn", "1a", 0, 0, 0], ["Pd", "1c", 0.5, 0.5, 0], ["Pd", "2e", 0, 0.5, 0.5], ["Pd", "2h", 0.5, 0.5, 0.3358], ["Pd", "4i", 0, 0.5, 0.1712]], "relaxed_in": "r²SCAN", "starting_structure": "a calculated one from the Alexandria database"}, "values": {"magnetic_order": "ferromagnetic", "kind_of_order_is_decided_in_this_method": true, "net_moment_μB_per_formula_unit": 4.41, "magnetisation_T": 0.29, "site_moments_μB": {"Ti": -0.06, "Mn": 4.22, "Pd1": 0.08, "Pd4": 0.06}, "spin_polarisation_at_fermi_level_percent": -4, "list_of_orders": [{"order": "parallel spins", "energy_meV_per_magnetic_atom": 0}, {"order": "spins opposed in none of the Mn–Mn pairs at 3.90 Å and all at 11.68 Å", "energy_meV_per_magnetic_atom": 10.5}, {"order": "spins opposed in 1/4 of the Mn–Mn pairs at 3.90 Å and none at 11.68 Å", "energy_meV_per_magnetic_atom": 44}, {"order": "spins opposed in half of the Mn–Mn pairs at 3.90 Å and none at 11.68 Å", "energy_meV_per_magnetic_atom": 58}, {"order": "spins opposed in all of the Mn–Mn pairs at 3.90 Å and none at 11.68 Å", "energy_meV_per_magnetic_atom": 69}]}, "ground_state": {"method": "r²SCAN", "program": "dft", "energy_above_hull_meV_per_atom": 0}, "notes_on_the_results": {"notes": ["By their coarse meshes of k-points, the list's energies can be several meV off.", "The polarisation is averaged over about 0.1 eV, and is negative since it favours the minority spin.", "This is the lowest state found from seven collinear starts. The list's distances and energies, per Mn, are from rougher runs with fewer k-points, on the structure relaxed from parallel spins. With the two compared states relaxed and with the full k-points, the best other state lies 10.5 meV per Mn higher. The list leaves out further states, from +59 up."]}}